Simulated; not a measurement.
{"formula": "TiMn", "space_group": "Fd-3m", "property": "magnetic ground state among collinear orders", "method": {"name": "r²SCAN", "program": "dft", "known_error": "On metals of V to Ni other than oxides and halides in our tests, it told rightly whether a magnet has a net moment or is an antiferromagnet in 82 of 96, made strong magnets' net moments 14% too large on average, and gave moments to 13 of 22 that have no magnetic order. Its competing phases and elements may have used any of our builds. Put on one zero, their energies agreed within 0.13 meV per atom in nine of ten, but about one magnetic run in fifty ended in another state."}, "notes": ["The moments are spins alone, and a site's is that within a sphere whose radius is about 0.4 of its atom's shortest bond.", "Moments that are too large can reverse the polarisation's sign, as they do in iron.", "In our tests r²SCAN made most magnetic metals' net moments too large, a few by over half. A weak moment can be several times too large, and even a large one may not be real.", "r²SCAN's large moments on Mn made several metals' volumes over 5% too large in our tests."], "caution": "Some of these results are doubtful; see the notes after them.", "values": {"magnetic_order": "ferrimagnetic", "kind_of_order_is_decided_in_this_method": true, "net_moment_μB_per_formula_unit": 2.24, "magnetisation_T": 0.81, "site_moments_μB": {"Ti": -1.23, "Mn": 3.81}, "spin_polarisation_at_fermi_level_percent": -2, "list_of_orders": [{"order": "parallel spins on Mn with Ti opposed", "energy_meV_per_magnetic_atom": 0}, {"order": "spins opposed in 3/4 of the Mn–Mn pairs at 2.76 Å", "energy_meV_per_magnetic_atom": 97}, {"order": "spins opposed in 1/4 of the Mn–Mn pairs at 2.76 Å", "energy_meV_per_magnetic_atom": 144}, {"order": "spins opposed in half of the Mn–Mn pairs at 2.76 Å", "energy_meV_per_magnetic_atom": 169}, {"order": "spins opposed in all of the Mn–Mn pairs at 2.76 Å", "energy_meV_per_magnetic_atom": 188}]}, "structure": {"origin_choice": 2, "cell": {"a": 6.364}, "sites": [["Ti", "8a", 0.125, 0.125, 0.125], ["Mn", "8b", 0.375, 0.375, 0.375]], "relaxed_in": "r²SCAN", "starting_structure": "a calculated one from the Alexandria database"}, "ground_state": {"method": "r²SCAN", "program": "dft", "energy_above_hull_meV_per_atom": 16}, "notes_on_the_results": {"notes": ["By their coarse meshes of k-points, the list's energies can be several meV off.", "The polarisation is averaged over about 0.1 eV, and is negative since it favours the minority spin.", "The crystal's relaxation moved far from the starting structure.", "The crystal's relaxation began in space group Imma with 4 atoms in the primitive cell, and ended within 0.03 Å of the higher symmetry of space group Fd-3m.", "The crystal lies 16 meV per atom above another structure of this formula, one built by analogy in space group Pm-3m.", "Spins are opposed in all of the Mn–Ti pairs at 2.76 Å and in none of the Ti–Ti pairs at 2.76 Å.", "This is the lowest state found from 31 collinear starts. The list's distances and energies, per Ti or Mn atom, are from rougher runs with fewer k-points, on one structure close to the final one. One opposed order ends in a cell of another shape, which differs from this one by a strain of up to 34%, and lies 38 meV per Ti or Mn atom above this state. That isn't a coupling of the spins.", "Parallel spins end 87 meV per Ti or Mn atom lower from a later start than from their first one, which may come from another structure, other moments or another filling of the orbitals."]}}